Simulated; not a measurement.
{"formula": "InSb", "space_group": "F-43m", "property": "the gap in a hybrid whose exact exchange follows the crystal's screening at every distance", "method": {"name": "a range-separated dielectric-dependent hybrid, starting from the crystal as relaxed in r²SCAN+rVV10", "program": "dft", "run_in": "DD-RSH-CAM", "by_quantity": ["band gap: DD-RSH-CAM; without spin–orbit coupling, which may invert its bands"], "in_general": "DD-RSH-CAM (Chen et al., 2018, Phys. Rev. Materials 2, 073803) has full exact exchange at short range, and at long range a share 1/ε∞, by r²SCAN. Elements beyond Ni bring spin–orbit coupling, except beside some lanthanides. Zero-point motion is omitted. On 37 semiconductors without O or Cu, at measured cells, its mean error was 0.16 eV, and plain HSE06's 0.22. Many oxides' gaps are 0.5 to 1 eV too wide. The DFT code gives the permittivity, the screening and the levels. Our own scripts fit the range, and find the band edges, taking levels between the k-mesh's points from a like hybrid of shorter range."}, "notes": ["The share at long range is the inverse of the electronic permittivity, which by perturbation theory in r²SCAN is 16.3."], "structure": {"cell": {"a": 6.522}, "sites": [["In", "4a", 0, 0, 0], ["Sb", "4c", 0.25, 0.25, 0.25]], "relaxed_in": "r²SCAN+rVV10", "starting_structure": "a measured one from the Crystallography Open Database"}, "values": {"band_gap_by_DD-RSH-CAM_in_eV": null, "excess_of_the_least_direct_gap_over_the_band_gap_by_DD-RSH-CAM_in_eV": null, "electronic_permittivity_by_r²SCAN": 16.34, "inverse_range_of_the_screening_in_Å⁻¹": 1.12}, "notes_on_the_results": {"notes": ["The DFT code calculated the crystal as relaxed in r²SCAN+rVV10, with no atom moved, and made its orbitals self-consistent in the dielectric-dependent hybrid DD-RSH-CAM. Here its share of exact exchange falls from 100% at short range to 6.1% at long range, and the rest is PBE's. The share is half way down when two electrons are 0.43 Å apart.", "The inverse range, μ = 1.12 Å⁻¹, is fitted to the screening, as calculated at 282 wavevectors in the random-phase approximation on r²SCAN's bands.", "Band gap in DD-RSH-CAM, without spin–orbit coupling: 0.40 eV, direct, at Γ.", "The gap with the coupling isn't given. The coupling leaves r²SCAN with little or no gap, so this calculation can't rule out that it inverts the bands, which this hybrid would misjudge."]}, "run_times": {"this_calculation": ["r²SCAN DFPT permittivity and Born charges with their ground state (2 atoms, 8×8×8 k-mesh, 10×10×10 non-uniform k-mesh for the field's response in a reduced basis): 43 s on 4 vCPUs (Intel Xeon).", "RPA@r²SCAN dielectric matrix at one q-point with its ground state (2 atoms, 2×2×2 k-mesh, 622 empty bands, 150 eV screening cutoff): 4 s on 4 vCPUs (Intel Xeon).", "DD-RSH-CAM single point (2 atoms, 6×6×6 k-mesh): 7 s on 16 vCPUs (Intel Xeon).", "DD-RSH-CAM's screened stand-in single point with band energies (2 atoms, 6×6×6 k-mesh, bands at 2 k-points): 9 s on 16 vCPUs (Intel Xeon).", "r²SCAN+SOC single point with band energies (2 atoms, 6×6×6 k-mesh, with a search for the band edges over many further k-points): 8 s on 4 vCPUs (Intel Xeon).", "Together these used 7.9 vCPU-minutes."]}}